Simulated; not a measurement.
{"formula": "BiInS2", "space_group": "R-3m", "property": "electric field gradients and quadrupole couplings", "method": {"name": "r²SCAN+rVV10", "program": "dft", "known_error": "In our tests on 74 crystals, 83 quadrupole couplings of various elements lay typically 10% from the measured ones, and within 25% four times in five, though small ones can be far off."}, "notes": ["The gradients are for atoms at rest. Vzz is the tensor's principal value of largest size. A coupling is the size of eQVzz/h, for the isotope's tabulated quadrupole moment Q (Stone, IAEA, INDC(NDS)-0833, 2021, and for Bi arXiv:2503.19488). The gradients are calculated with harder PAW data than usual, which can change the gradients at elements other than Bi by about a tenth.", "Spin–orbit coupling is left out, which can move the gradients at and beside Bi and In. In our tests it moved some heavy elements' by next to nothing, and Bi's in Bi₂Se₃ by over half."], "caution": "Some of these results are doubtful; see the notes after them.", "structure": {"cell": {"a": 3.726, "c": 25.308}, "sites": [["Bi", "3a", 0, 0, 0], ["In", "3b", 0, 0, 0.5], ["S", "6c", 0, 0, 0.109]], "relaxed_in": "r²SCAN+rVV10", "starting_structure": "a calculated one from the Alexandria database"}, "values": {"sites": {"Bi": {"Vzz_1e21_V_per_m2": 67.6, "asymmetry": 0.0, "Vzz_axis": "along c (towards a neighbouring S)", "isotope": "209Bi", "quadrupole_coupling_size_MHz": 690, "highest_NQR_line_MHz": 115}, "In": {"Vzz_1e21_V_per_m2": -0.21, "asymmetry": 0.0, "isotope": "115In", "quadrupole_coupling_size_MHz": 3.94, "highest_NQR_line_MHz": 0.657}, "S": {"Vzz_1e21_V_per_m2": 3.37, "asymmetry": 0.0, "isotope": "33S", "quadrupole_coupling_size_MHz": 5.66, "highest_NQR_line_MHz": 2.83}}}, "ground_state": {"method": "r²SCAN+rVV10", "program": "dft", "energy_above_hull_meV_per_atom": 30, "magnetic_order": "none"}, "notes_on_the_results": {"notes": ["By Löwdin's projections, Bi's p orbital along the axis of Vzz holds 0.66 electrons, and the two across it 1.04 each on average. These counts move charge from anions to cations, so they compare only between sites with like neighbours, and to about 0.03 electron. In our tests such counts followed large changes of a gradient, but not always those of about 10%.", "At In and S, a coarser mesh of k-points may change the gradient by up to a quarter, or by 0.04 × 10²¹ V/m² where it is small."]}, "run_times": {"this_property": ["r²SCAN+rVV10 single point with electric field gradients, 2 runs (4 atoms, 800 eV cutoff): 17 s (4,624 k-points) and 30 s (10,800 k-points) on 16 vCPUs (AMD EPYC).", "r²SCAN+rVV10 single point (4 atoms, 2,700 k-points): 23 s on 4 vCPUs (AMD EPYC).", "Together these used 14 vCPU-minutes."]}}